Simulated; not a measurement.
{"formula": "Ti3AuGa2", "space_group": "P4/mmm", "property": "electric field gradients and quadrupole couplings", "method": {"name": "r²SCAN", "program": "dft", "known_error": "These runs use the DFT code's usual PAW data, as the ground state did."}, "notes": ["The gradients are for atoms at rest. Vzz is the tensor's principal value of largest size. A coupling is the size of eQVzz/h, for the isotope's tabulated quadrupole moment Q (Stone, IAEA, INDC(NDS)-0833, 2021). A site's number counts its element's sites in the structure's order.", "Spin–orbit coupling is left out, which can move the gradients at and beside Au. In our tests it moved some heavy elements' by next to nothing, and Bi's in Bi₂Se₃ by over half.", "The gradients are those of the magnetic state, whose order, uneven filling of the orbitals or slight distortion can give a site a gradient or an asymmetry that the structure's symmetry forbids. Where it makes a site's atoms differ, the largest is given. An NQR line leaves out the hyperfine field of that order, which would split it.", "The remaining notes are on the crystal's structure and ground state.", "r²SCAN can give a metal moments that are too large, or that the real one lacks, and can choose the wrong order."], "caution": "Some of these results are doubtful; see the notes after them.", "values": {"sites": {"Ti1": {"Vzz_1e21_V_per_m2": 3.05, "asymmetry": 0.05, "isotope": "49Ti", "quadrupole_coupling_size_MHz": 18.2, "highest_NQR_line_MHz": 3.91}, "Ti2": {"Vzz_1e21_V_per_m2": 2.29, "asymmetry": 0.03, "isotope": "49Ti", "quadrupole_coupling_size_MHz": 13.7, "highest_NQR_line_MHz": 2.93}, "Au": {"Vzz_1e21_V_per_m2": -16.9, "asymmetry": 0.01, "Vzz_axis": "along c", "isotope": "197Au", "quadrupole_coupling_size_MHz": 223, "highest_NQR_line_MHz": 112}, "Ga": {"Vzz_1e21_V_per_m2": -8.58, "asymmetry": 0.0, "isotope": "69Ga", "quadrupole_coupling_size_MHz": 35.5, "highest_NQR_line_MHz": 17.7}}}, "structure": {"cell": {"a": 2.841, "c": 11.819}, "sites": [["Ti", "1a", 0, 0, 0], ["Ti", "2g", 0, 0, 0.3266], ["Au", "1d", 0.5, 0.5, 0.5], ["Ga", "2h", 0.5, 0.5, 0.1643]], "relaxed_in": "r²SCAN", "starting_structure": "a calculated one from the Alexandria database"}, "ground_state": {"method": "r²SCAN", "program": "dft", "energy_above_hull_meV_per_atom": 17, "magnetic_order": "antiferromagnetic"}, "notes_on_the_results": {"notes": ["At Au, a coarser mesh of k-points changes the gradient by 5%.", "By Löwdin's projections in the DFT code, Au's d orbitals hold 9.57 electrons, and dxy + dx²−y² − (dxz + dyz)/2 − dz² is +0.03, with z along the axis of Vzz. These counts move charge from anions to cations, so they compare only between sites with like neighbours, and to about 0.03 electron. A positive imbalance makes Vzz more positive, but uneven p orbitals, which aren't counted, often outweigh it.", "The gradient at Au is less sure than the known error says. Those of linear gold(I) were 11 to 38% too small, and those of square-planar gold(III) up to 1.9 mm/s off, most of all where the measured one is near zero.", "At Ti1, Ti2 and Ga, a coarser mesh of k-points may change the gradient by up to a quarter, or by 0.04 × 10²¹ V/m² where it is small.", "The remaining notes are on the crystal's structure and ground state.", "In its magnetic order, a distortion shifts atoms by up to 0.02 Å, which is averaged out in the structure that is given."]}, "run_times": {"this_property": ["r²SCAN single point with electric field gradients (24 atoms, 480 k-points, spin-polarised): 2.4 min on 16 vCPUs (Intel Xeon).", "r²SCAN single point with electric field gradients on a coarser k-mesh as a check (24 atoms, 264 k-points, spin-polarised): 83 s on 16 vCPUs (Intel Xeon).", "r²SCAN single point (24 atoms, 288 k-points, spin-polarised): 95 s on 16 vCPUs (AMD EPYC).", "Together these used 85 vCPU-minutes."]}}